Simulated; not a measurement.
{"formula": "MgS", "space_group": "R3m", "property": "Raman spectrum", "method": {"name": "harmonic modes at Γ, from force constants, Born charges and Raman tensors by perturbation theory in r²SCAN, with Placzek's formula for a powder's areas at 532 nm and 300 K, off resonance", "program": "The DFT code, with our own scripts for the modes, their symmetries and their areas", "known_error": "In our tests on 40 insulators, half of 110 measured Raman lines were met within 1.4%, and nine in ten within 7%; the line of largest area was the one that is measured strongest in 8 of 10 crystals (whose spectra we took from memory), and no efficiency was set against a measured one."}, "notes": ["Strongest means of largest area. Widths aren't calculated, and a narrow line may stand taller.", "Only a few kinds of bond are examined in naming a mode's motion, so it may also stretch others.", "Stability away from Γ wasn't calculated.", "The remaining notes are on the crystal's structure and ground state.", "The gap in r²SCAN is typically 20 to 30% too narrow, by our tests."], "structure": {"cell": {"a": 4.019, "c": 29.198}, "sites": [["Mg", "3a", 0, 0, 0], ["Mg", "3a", 0, 0, 0.2217], ["Mg", "3a", 0, 0, 0.4442], ["S", "3a", 0, 0, 0.084], ["S", "3a", 0, 0, 0.306], ["S", "3a", 0, 0, 0.5282]], "relaxed_in": "r²SCAN", "starting_structure": "a calculated one from the Alexandria database"}, "values": {"lines_allowed_by_symmetry": 10, "strongest_line_cm-1": 327, "strongest_line_percent_of_area": 38, "strongest_line_efficiency_1e-9_per_cm_per_sr": 12, "total_efficiency_1e-9_per_cm_per_sr": 31, "lines": [{"frequency_cm-1": 79, "symmetry": "E", "area_percent_of_strongest": 11, "kinetic_energy_and_motion": "S 56%, Mg 44%"}, {"frequency_cm-1": 82, "symmetry": "E", "area_percent_of_strongest": 2, "kinetic_energy_and_motion": "S 56%, Mg 44%"}, {"frequency_cm-1": 215, "symmetry": "A1", "area_percent_of_strongest": "<1", "kinetic_energy_and_motion": "S 60%, Mg 40%"}, {"frequency_cm-1": 219, "symmetry": "A1", "area_percent_of_strongest": 6, "kinetic_energy_and_motion": "S 60%, Mg 40%"}, {"frequency_cm-1": 327, "symmetry": "A1", "area_percent_of_strongest": 100, "kinetic_energy_and_motion": "Mg 57%, S 43%; stretches Mg–S"}, {"frequency_cm-1": 333, "symmetry": "E", "area_percent_of_strongest": 56, "kinetic_energy_and_motion": "Mg 56%, S 44%; stretches Mg–S"}, {"frequency_cm-1": 335, "symmetry": "E", "area_percent_of_strongest": 31, "kinetic_energy_and_motion": "Mg 56%, S 44%; stretches Mg–S"}, {"frequency_cm-1": 339, "symmetry": "E", "area_percent_of_strongest": 55, "kinetic_energy_and_motion": "Mg 57%, S 43%; stretches Mg–S"}, {"frequency_cm-1": 374, "symmetry": "A1", "area_percent_of_strongest": "<1", "kinetic_energy_and_motion": "Mg 60%, S 40%; stretches Mg–S"}, {"frequency_cm-1": 378, "symmetry": "A1", "area_percent_of_strongest": "<1", "kinetic_energy_and_motion": "Mg 61%, S 39%; stretches Mg–S"}], "optical_modes_by_where_symmetry_allows_them": {"Raman and infrared": "5A1 + 5E"}, "mean_electronic_permittivity": 3.76}, "measured": ["Measured on MgS (rock-salt, Fm-3m): electronic permittivity 5.11.", "Measured on MgS (rock salt, Fm-3m): electronic permittivity 5.1."], "ground_state": {"method": "r²SCAN", "program": "dft", "energy_above_hull_meV_per_atom": 26, "magnetic_order": "none"}, "notes_on_the_results": {"notes": ["In the vibration at 327 cm⁻¹, with the largest move of an atom taken as 0.1 Å, the first-order changes of length include −0.06 to +0.17 Å for Mg–S (2.45 to 2.46 Å long).", "For the three strongest lines, the sites with at least 15% of the kinetic energy are: Mg2 (22%), Mg3 (17%), Mg1 (17%), S3 (17%) and S2 (16%) in the A1 line at 327 cm⁻¹; Mg1 (47%) and S2 (38%) in the E line at 333 cm⁻¹; Mg2 (27%), Mg3 (25%), S3 (20%) and S1 (18%) in the E line at 339 cm⁻¹. An element's sites are numbered in the structure's order.", "Polar modes are given at their transverse frequencies, with only the Raman area that is scattered within about 15 cm⁻¹ of those. Their longitudinal and oblique waves scatter at other frequencies, up to 435 cm⁻¹, and are left out of the lines, the total and the shares.", "The remaining notes are on the crystal's structure and ground state.", "The crystal lies 26 meV per atom above another structure of this formula, a measured one (COD 9008672) in space group Fm-3m."]}, "run_times": {"this_property": ["r²SCAN DFPT Γ-point phonons, permittivity and Born charges with their ground state (6 atoms, 100 k-points, further k-points of its own for the field's response): 11 s on 16 vCPUs (AMD EPYC).", "r²SCAN DFPT Raman tensors and χ⁽²⁾ with their ground state (6 atoms, 4×4×4 k-mesh, 7×7×7 k-mesh for the density and further k-points of its own for the field's response): 28 s on 16 vCPUs (Intel Xeon).", "Together these used 10 vCPU-minutes."]}}